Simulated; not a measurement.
{"title": "InCl₃ leaving (*AsCl)₂(*Cl)InCl₂, on bare In₀.₅Ga₀.₅As(110) (after 3 Cl₂)", "sort": "desorption of a product", "process": "chemical etching, by neutral molecules or atoms in a vacuum, with no ions, light or solvent", "equation": "(*AsCl)₂(*Cl)InCl₂ → the surface without it + InCl₃(g)", "notation": "A star marks an atom that is bound to the rest of the solid, a dot a dangling bond, and (g) one molecule or atom in the gas.", "surface": "bare In₀.₅Ga₀.₅As(110). The surface had already been through *In + *As + Cl₂(g) → *In–Cl + *As–Cl. Then came *InCl + *As + Cl₂(g) → *InCl–Cl + *As–Cl. Then came *InCl₂ + *As + Cl₂(g) → *InCl₂–Cl + *As–Cl. Each earlier step gave the lowest such product that a search found, whatever its barrier.", "series": [{"series": "A surface atom desorbs with its end groups (the earlier steps: 3 × Cl₂ on one cation; what leaves with it: Cl₃)", "what_changes": "the surface and its site", "here": "bare In₀.₅Ga₀.₅As(110); In"}, {"series": "A surface atom desorbs with its end groups (the surface: bare In₀.₅Ga₀.₅As(110); the earlier steps: 3 × X₂ on one In; what leaves with it: X₃; the atom: In)", "what_changes": "the halogen X", "here": "Cl"}], "method": {"slab": "The slab was cut from the bulk crystal, with 5 atomic layers and a bare, relaxed back. The lowest 2 are held. For this record DFT relaxed all but the 24 held atoms of the slab's 66 (Ga₁₅In₁₅As₃₀Cl₆), in a periodic cell of 10.16 by 14.35 Å at 90° (1.46 nm²) that is 25 Å high. The cell's sides and the held atoms' places were set beforehand, with our DFT code, another plane-wave PAW code.", "dft": "Plane-wave PAW DFT in VASP 6.6.1, with a cutoff of 500 eV, a 2×2 mesh of k-points shifted from Γ by 0.5 and 0.5 of a step, Gaussian smearing of 0.01 eV and a dipole correction. Each gas is one molecule in a box, at the same cutoff. The PAW datasets are VASP's As_GW, As_d, Cl_h, Ga_d and In_d, whose projectors are applied in real space on slabs. Of an element's two, the one with the d shell as valence is for its atoms in the bonds that the search named, those that leave, those bound to N, O or F before the step, and a gas's. Structures were converged on r²SCAN+rVV10's own forces, to 0.03 eV/Å unless a doubt says otherwise, by our optimiser, in which a learned potential only chooses the next point. Each energy is then a single point from a fresh start, with its total moment held at a whole number. Where a closed shell on a slab had orbitals that polarise easily, or a narrow gap, a start with opposed moments was tried too, and a triplet if that won, if the gap was narrow or, in r²SCAN+rVV10, if one atom had filled and empty levels close together. A molecule with a small gap was tried at other total moments. Other methods began from r²SCAN+rVV10's moments, and on a slab kept an open shell's total. The lowest state is given, and that search can miss a lower one. The values in HSE06-D3(BJ), rev-vdW-DF2 and RPBE are such single points on r²SCAN+rVV10's structures, and not those methods' own minima or saddles. RPBE has no dispersion term, so can put a state that dispersion binds, as it does a large adsorbed molecule, far too high. Short launches in RPBE start each run, seed its spins, and print the charges of r²SCAN+rVV10's orbitals, which they then hold still. Their energies and forces, of which VASP can warn, aren't used. HSE06's exact exchange is on VASP's coarser grid (PRECFOCK = Fast), which by an estimate puts about 1% of such cases off by 0.02 to 0.05 eV, or over 10% of a small value.", "search": "Paths were searched with the potential PET-MAD (PET-MAD-S 1.6, learned from r²SCAN without spin), with D3(BJ) added. From 1 choice of reacting atoms it relaxed 80 poses with the bonds half made, tried to climb from 2 of them to saddles, and drove the bonds from 10 other starts, and found 10 paths, repeats included. One of the lowest paths was then tried in DFT. A lower path, or another reaction altogether, may exist. Beside those counts, a second search from 22 new starts, with another learned potential, offered DFT no further path. The lowest product was also sought by a second search, from new starts.", "zero_point_terms": "They are harmonic, from the vibrations of 14 atoms at and around the reacting bonds, with all the others held. DFT's are from central differences of 0.03 Å, which soften the turning of an X–H, so that a free H₂'s or HF's reads up to about 200i cm⁻¹. "}, "known_errors": ["This sort of step hasn't been checked against measurements. Where 17 saddles from the same search were set against experiments, mostly for small molecules on silicon and metals, r²SCAN+rVV10's energy from the gas was off by 0.38 eV on average (70% of their mean size), and too low in 16. These checks, and any counts of repeated searches, are from calculations in our DFT code, another code. The quickest 26 of 28 steps that were searched afresh in both codes had the same sort of outcome, though in one a search found only a part of the path. Their r²SCAN+rVV10 barriers and other energies differed by a mean 0.018 eV (under 2%), and by at most 0.05 eV but for two reaction energies (0.13 and 0.28 eV), whose searches probably found different products. The other 2 weren't compared.", "In a random 44 steps with a whole barrier, a harder search from another seed moved that by a mean 0.04 eV (3%), and lowered no highest saddle by over 0.05 eV, but in two it found only a barrier 0.3 or 0.5 eV (5 or 48%) higher. Of eight with a partial or stray path, it lowered one by 1.05 eV (75% of those barriers' mean). Of 11 with no barrier, it gave a saddle in one. ", "Energies are electronic ones, extrapolated to no smearing, with no zero-point, thermal or entropy terms and no spin–orbit coupling. They hold for this slab and coverage, and the slab's size wasn't varied for this case.", "A surface that earlier steps prepared may not be in its lowest form. "], "doubts": ["The alloy is modelled as ordered, with alternate cube planes of In and Ga, so that the two alternate along the face's chains."], "reacting_bonds": {"mechanism_searched": "The reacting In atom and its Cl₃ are drawn away from every atom that holds them. They may rest on others before they desorb.", "site_and_mechanism": "directly", "bonds_to_break": ["In52–As49", "In52–As60", "Cl65–Ga55"]}, "outcome": "No saddle was found. The atoms were dragged into the product's bonding, and fell out of it when they were let go. So as far as it was followed, the step needs only the rise to the products apart. The rest of the way to the gas wasn't calculated.", "values": [{"quantity": "rise with no saddle", "definition": "The energy of the products apart less that of the surface before the step. r²SCAN+rVV10 found no saddle on the way. The other methods didn't test for one.", "eV": {"r²SCAN+rVV10": 1.53, "HSE06-D3(BJ)": 1.74, "rev-vdW-DF2": 1.26, "RPBE": -0.12}, "agreement": "The slab's 3 methods with dispersion span 0.48 eV, or 31% of r²SCAN+rVV10's value. RPBE, without dispersion, has the opposite sign to r²SCAN+rVV10.", "zero_point_term_to_add_eV": {"r²SCAN+rVV10": -0.04}}, {"quantity": "largest rise", "definition": "Each method's own largest rise from one state to a later one, between the reactants and the products, among the states that it calculated. In r²SCAN+rVV10 it's from the surface before the step to the products apart.", "eV": {"r²SCAN+rVV10": 1.53, "HSE06-D3(BJ)": 1.74, "rev-vdW-DF2": 1.26, "RPBE": 0.0}, "agreement": "The slab's 3 methods with dispersion span 0.48 eV, or 31% of r²SCAN+rVV10's value.", "zero_point_term_to_add_eV": {"r²SCAN+rVV10": -0.04}}, {"quantity": "reaction energy", "definition": "The energy of the products apart less that of the surface before the step. It's negative where the step releases energy. The surface after is the lowest of 2 relaxed forms.", "eV": {"r²SCAN+rVV10": 1.53, "HSE06-D3(BJ)": 1.74, "rev-vdW-DF2": 1.26, "RPBE": -0.12}, "agreement": "The slab's 3 methods with dispersion agree on the sign, and span 0.48 eV, or 31% of r²SCAN+rVV10's value. RPBE, without dispersion, has the opposite sign to r²SCAN+rVV10.", "zero_point_term_to_add_eV": {"r²SCAN+rVV10": -0.04}}], "notes": ["A separate search over sites and conformers found no product of this equation alone that lies more than 0.05 eV below this path's."], "states": {"about": "All of these are r²SCAN+rVV10's, unless a key names another method. An atom's number is its place in the cell, and a bonded neighbour is any atom within about 1.3 times the sum of the covalent radii, which at a saddle can be a mere contact. Energies count from the surface before the step, with any arriving gas far away. A slab's gap and edges are those of the whole thin slab at its k-points, surface states and underside included, so they aren't the material's own. Those points omit Γ, so they can overstate even the slab's gap, and serve only to compare states. Where a molecule has no bound empty level, its LUMO is a state of its box. The dipole is the whole cell's, and is positive where its positive end is on top. Bader's charges are from VASP's smooth valence density, in basins that critic2 found, and in tests lay up to 0.23 e from those of our DFT code (about 6% of Si's, and 10% of H's). ", "in_order": [{"state": "the surface before the step", "is": "a minimum", "energy_eV": 0.0, "lengths_Å": {"In52–As49": 2.66, "In52–As60": 3.17, "Cl65–Ga55": 2.32}, "bonded_neighbours_Å": {"As49": "Cl62 2.23, Ga44 2.46, Ga55 2.51, In52 2.66", "In52": "Cl63 2.34, Cl61 2.36, Cl65 2.70, As49 2.66, As60 3.17", "Ga55": "Cl65 2.32, As58 2.43, As46 2.48, As49 2.51", "As60": "Cl64 2.22, Ga57 2.44, In41 2.68, In52 3.17", "Cl65": "Ga55 2.32, In52 2.70"}, "bader_charges_e": {"As49": -0.09, "In52": 1.41, "Ga55": 0.87, "As60": 0.02, "Cl65": -0.59}, "gap_eV": {"r²SCAN+rVV10": 1.66, "HSE06-D3(BJ)": 2.02}, "band_edges_from_the_vacuum_eV": {"r²SCAN+rVV10": {"highest_filled": -6.33, "lowest_empty": -4.68}, "HSE06-D3(BJ)": {"highest_filled": -6.53, "lowest_empty": -4.51}}, "dipole_e_Å": -0.75}, {"state": "the path's start", "is": "a minimum", "energy_eV": 0.0, "lengths_Å": {"In52–As49": 2.66, "In52–As60": 3.17, "Cl65–Ga55": 2.32}}, {"state": "the path's end", "is": "no minimum, but the point to which the atoms were dragged", "energy_eV": 1.12, "lengths_Å": {"In52–As49": 4.31, "In52–As60": 4.81, "Cl65–Ga55": 4.65}}, {"state": "the surface after the step", "is": "a minimum", "bonded_neighbours_Å": {"As49": "Cl62 2.27, Ga55 2.46, Ga44 2.48", "Ga55": "As58 2.42, As46 2.44, As49 2.46", "As60": "Cl64 2.24, Ga57 2.42, In41 2.69"}, "bader_charges_e": {"As49": 0.04, "Ga55": 0.63, "As60": 0.1}, "gap_eV": {"r²SCAN+rVV10": 1.61, "HSE06-D3(BJ)": 1.98}, "band_edges_from_the_vacuum_eV": {"r²SCAN+rVV10": {"highest_filled": -5.68, "lowest_empty": -4.07}, "HSE06-D3(BJ)": {"highest_filled": -5.86, "lowest_empty": -3.88}}, "dipole_e_Å": -0.23}, {"state": "the leaving gas", "is": "a molecule of InCl₃", "bonded_neighbours_Å": {"In52": "Cl61 2.30, Cl65 2.30, Cl63 2.30", "Cl65": "In52 2.30"}, "bader_charges_e": {"In52": 1.59, "Cl65": -0.53}, "homo_lumo_gap_eV": {"r²SCAN+rVV10": 4.8, "HSE06-D3(BJ)": 5.73}}]}, "structures": {"about": "Positions in Å of the reacting groups and the atoms that hold them, with the vacuum along +z. The minima and saddles are r²SCAN+rVV10's. The slab is periodic in its plane, so two bonded atoms may be printed a cell apart.", "the path's start": "In41 13.56 0.99 12.57; Ga44 10.37 3.51 12.31; As46 6.04 1.05 12.74; As49 9.44 2.50 14.35; In52 9.78 0.53 16.10; Ga55 6.94 2.49 14.54; Ga57 13.70 -2.26 14.11; As58 6.13 4.72 15.08; As60 12.55 -0.20 14.74; Cl61 9.49 -1.81 16.22; Cl62 9.94 4.15 15.77; Cl63 10.88 1.32 18.01; Cl64 14.07 0.86 15.97; Cl65 7.21 1.27 16.50", "the surface after the step": "In41 13.52 0.99 12.61; Ga44 10.20 3.39 12.52; As46 6.01 1.00 12.67; As49 9.47 2.20 14.57; Ga55 7.08 2.62 14.14; Ga57 13.81 -2.15 14.16; As58 6.14 4.67 15.01; As60 12.55 -0.20 14.81; Cl62 9.88 4.02 15.85; Cl64 14.07 0.89 16.05"}, "run_times": ["search for the lowest product with the learned potential PET-MAD and D3(BJ), 4 runs (62 to 66 atoms): 56 to 173 s each on 16 vCPUs (AMD EPYC, Intel Xeon).", "r²SCAN+rVV10 relaxation in VASP, with the learned potential PET-MAD choosing the steps, 13 runs (60 to 66 atoms): 658 to 2,058 s each on 32 vCPUs (AMD EPYC, Intel Xeon).", "r²SCAN+rVV10 single point in VASP, after a rough start in RPBE, 16 runs (60 to 66 atoms): 850 to 2,891 s each on 32 vCPUs (AMD EPYC, Intel Xeon).", "r²SCAN+rVV10 relaxation of a molecule in VASP, with the learned potential PET-MAD choosing the steps, 3 runs (2 to 4 atoms): 92 to 200 s each on 8 vCPUs (AMD EPYC).", "r²SCAN+rVV10 single point of a molecule in VASP, after a rough start in RPBE, 3 runs (2 to 4 atoms): 121 to 130 s each on 8 vCPUs (AMD EPYC).", "relaxations with the learned potential PET-MAD and D3(BJ) (66 atoms): 75 s on 8 vCPUs (AMD EPYC).", "search for the step's paths with the learned potential PET-MAD and D3(BJ) (66 atoms): 945 s on 16 vCPUs (AMD EPYC).", "starts for a second search with the learned potential PET-MAD and D3(BJ) (66 atoms): 102 s on 8 vCPUs (AMD EPYC).", "searches for saddles and their ends with a learned potential, and not DFT (66 atoms): 15 s on one shared H100.", "r²SCAN+rVV10 search for saddles and their ends in VASP, with the learned potential PET-MAD choosing the steps (66 atoms): 22,355 s on 32 vCPUs (AMD EPYC).", "first guesses at the step's saddles with the learned potential PET-MAD and D3(BJ) (66 atoms): 65 s on 16 vCPUs (Intel Xeon).", "relaxations with a learned potential, and not DFT (62 atoms): 6 s on one shared H100.", "checks of the proposed structures with the learned potential PET-MAD and D3(BJ) (66 atoms): 21 s on 8 vCPUs (Intel Xeon).", "rev-vdW-DF2 single point of a molecule in VASP, after a rough start in RPBE (4 atoms): 41 s on 8 vCPUs (AMD EPYC).", "RPBE single point of a molecule in VASP, after a rough start in RPBE (4 atoms): 25 s on 8 vCPUs (AMD EPYC).", "HSE06-D3(BJ) single point of a molecule in VASP, after a rough start in RPBE (4 atoms): 38 s on 8 vCPUs (AMD EPYC).", "rev-vdW-DF2 single point in VASP, after a rough start in RPBE, 2 runs (62 to 66 atoms): 1,015 to 1,107 s each on 32 vCPUs (AMD EPYC, Intel Xeon).", "RPBE single point in VASP, after a rough start in RPBE, 2 runs (62 to 66 atoms): 322 to 868 s each on 32 vCPUs (AMD EPYC).", "HSE06-D3(BJ) single point in VASP, after a rough start in RPBE, 2 runs (62 to 66 atoms): 1,932 to 4,021 s each on 32 vCPUs (AMD EPYC).", "r²SCAN+rVV10 force constants by finite differences in VASP, 2 runs (62 to 66 atoms): 8,802 to 17,437 s each on 32 vCPUs (AMD EPYC, Intel Xeon).", "r²SCAN+rVV10 force constants by finite differences in VASP (4 atoms): 874 s on 8 vCPUs (AMD EPYC)."]}